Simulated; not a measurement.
{"formula": "InAlS2", "space_group": "C2/c", "property": "Seebeck coefficient against doping and temperature", "of": {"carriers": "holes"}, "method": {"name": "Boltzmann equation at a constant relaxation time, on r²SCAN's bands with spin–orbit coupling and without rVV10", "program": "The DFT code and BoltzTraP2 26.3.1", "known_error": "In our tests on 18 doped crystals with gaps under 1 eV in r²SCAN, it missed 76 measured coefficients by 24 μV/K in the median, and nine in ten by under 100."}, "notes": ["BoltzTraP2 interpolated the bands from 660 k-points that symmetry leaves distinct, and misses further points near the edges by about 1 meV.", "Each mass is that of one parabolic band with as many holes and the same conductivity or Seebeck coefficient. Those are of the holes alone, and count the undoped crystal's own among them.", "The values without an axis are for grains of all orientations side by side. In so low a symmetry the axes are the conductivity's principal ones, which are found anew at each doping and temperature.", "While one sign of carrier conducts, the coefficient depends on how the relaxation time changes with energy, and not on its length. The second set of values has scattering in proportion to the density of states, which in doped crystals missed measurements by more, nearly always falling short, and sometimes had the wrong sign.", "The highest power factor is sought among the dopings of 10¹⁷ to 10²¹ per cm³ that give the coefficient the carriers' own sign, and leave the Fermi level within 0.5 eV of the gap.", "Doping only moves the Fermi level in the static crystal's bands, which is crude at 10²¹ per cm³. Phonon drag and polarons are left out, and whether the crystal can be so doped or so heated isn't calculated."], "caution": "Some of these results are doubtful; see the notes after them.", "values": {"net_doping_per_cm3": [1e+18, 1e+19, 1e+20, 1e+21], "seebeck_coefficient_microvolt_per_K": {"300 K": [588, 391, 199, 54], "600 K": [652, 470, 274, 96], "900 K": [64, 473, 314, 125]}, "seebeck_coefficient_with_scattering_by_density_of_states_microvolt_per_K": {"300 K": [516, 322, 149, 28], "600 K": [377, 416, 226, 68], "900 K": [-386, 76, 269, 102]}, "seebeck_coefficient_by_axis_microvolt_per_K": {"best conducting": {"300 K": [597, 398, 203, 52], "600 K": [651, 470, 273, 92], "900 K": [39, 467, 309, 117]}, "second": {"300 K": [572, 375, 190, 54], "600 K": [652, 465, 271, 102], "900 K": [166, 487, 318, 135]}, "third": {"300 K": [566, 370, 190, 65], "600 K": [656, 476, 283, 114], "900 K": [103, 490, 332, 149]}}, "conductivity_over_relaxation_time_1e18_per_ohm_m_s": {"300 K": [0.07, 0.7, 7.0, 55], "600 K": [0.063, 0.62, 6.1, 50], "900 K": [0.2, 0.57, 5.3, 45]}, "conductivity_over_relaxation_time_by_axis_1e18_per_ohm_m_s": {"best conducting": {"300 K": [0.15, 1.5, 15, 120], "600 K": [0.14, 1.3, 13, 110], "900 K": [0.44, 1.2, 11, 95]}, "second": {"300 K": [0.035, 0.35, 3.3, 24], "600 K": [0.029, 0.29, 2.8, 23], "900 K": [0.078, 0.26, 2.5, 21]}, "third": {"300 K": [0.028, 0.27, 2.5, 21], "600 K": [0.024, 0.23, 2.3, 20], "900 K": [0.077, 0.22, 2.1, 20]}}, "undoped_seebeck_coefficient_microvolt_per_K": {"600 K": -170, "900 K": -124}, "undoped_seebeck_coefficient_with_scattering_by_density_of_states_microvolt_per_K": {"600 K": -563, "900 K": -380}, "undoped_seebeck_coefficient_by_axis_microvolt_per_K": {"best conducting": {"600 K": -192, "900 K": -146}, "second": {"600 K": -154, "900 K": -81}, "third": {"600 K": -52, "900 K": -32}}, "undoped_conductivity_over_relaxation_time_1e18_per_ohm_m_s": {"600 K": 0.014, "900 K": 0.22}, "undoped_conductivity_over_relaxation_time_by_axis_1e18_per_ohm_m_s": {"best conducting": {"600 K": 0.031, "900 K": 0.49}, "second": {"600 K": 0.0052, "900 K": 0.082}, "third": {"600 K": 0.0051, "900 K": 0.08}}, "undoped_carriers_of_each_sign_per_cm3": {"600 K": 6.8e+16, "900 K": 1.2e+18}, "fermi_level_below_the_valence_band_top_eV": {"300 K": [-0.1, -0.04, 0.03, 0.17], "600 K": [-0.27, -0.15, -0.03, 0.15], "900 K": [-0.42, -0.28, -0.1, 0.13]}, "conductivity_mass_in_electron_masses": {"300 K": [0.4, 0.4, 0.4, 0.51], "600 K": [0.45, 0.45, 0.46, 0.56], "900 K": [0.52, 0.52, 0.53, 0.62]}, "seebeck_mass_in_electron_masses": {"300 K": [2.1, 2.1, 2.1, 1.8], "600 K": [1.9, 1.9, 1.9, 1.7], "900 K": [1.8, 1.8, 1.8, 1.6]}, "highest_power_factor_over_relaxation_time_1e10_W_per_m_K2_s": {"300 K": 29, "600 K": 60, "900 K": 80}, "doping_at_that_power_factor_per_cm3": {"300 K": 2e+20, "600 K": 4e+20, "900 K": 5e+20}, "seebeck_coefficient_at_that_power_factor_microvolt_per_K": {"300 K": 152, "600 K": 168, "900 K": 179}, "gap_of_these_bands_eV": 0.67}, "structure": {"cell": {"a": 9.876, "b": 8.133, "c": 5.87, "beta": 126.24}, "sites": [["In", "4e", 0, 0.0687, 0.25], ["Al", "4e", 0, 0.5109, 0.25], ["S", "8f", 0.1513, 0.3492, 0.64]], "relaxed_in": "r²SCAN+rVV10", "starting_structure": "a calculated one from the Alexandria database"}, "ground_state": {"method": "r²SCAN+rVV10", "program": "dft", "energy_above_hull_meV_per_atom": 62, "magnetic_order": "none"}, "notes_on_the_results": {"notes": ["The undoped crystal's own electrons and holes change the coefficient by 10 μV/K or more up to 10¹⁸ per cm³ at 600 K and up to 10¹⁹ at 900 K, and the second set's often at heavier doping and lower temperature too. Those values hang on the gap, and on giving electrons and holes the same relaxation time. r²SCAN usually makes a gap too narrow. HSE06 gives these bands a gap of 0.92 eV.", "The bands have a gap of 0.67 eV, against a gap of 0.69 eV without spin–orbit coupling.", "Within 0.3 eV of their top, the valence bands have maxima at a point near k = (0.39, 0, −0.35) (2 valleys), at the zone-boundary point k = (0.5, 0.5, 0) (one valley, 0.02 eV lower) and at the zone-boundary point k = (0.5, 0.5, 0) (one valley, 0.02 eV lower). Here k is in the reciprocal axes of the conventional cell. Valleys with a barrier of under 15 meV between them count as one.", "The undoped values hang on the gap, and the coefficient above all on the assumption that electrons and holes have the same relaxation time. At 600 K they hold only for a perfect crystal, since a real one's defects can outnumber so few carriers. At 300 K the gap is too wide for the sums to give them.", "The remaining notes are on the crystal's structure and ground state.", "The crystal's relaxation began in space group P-1 with 8 atoms in the primitive cell, and ended within 0.03 Å of the higher symmetry of space group C2/c.", "The crystal lies 62 meV per atom above another structure of this formula, one from OQMD in space group I4/mcm.", "At its size, the gap in r²SCAN+rVV10 is typically 20 to 40% too narrow, by our tests, and can be under half the real one."]}, "run_times": {"this_property": ["r²SCAN single point (8 atoms, 4×4×4 k-mesh): 7 s on 4 vCPUs (Intel Xeon).", "r²SCAN single point (8 atoms, 252 k-points): 7 s on 16 vCPUs (AMD EPYC).", "r²SCAN single point with band energies, 2 runs (8 atoms, 150 k-points): 7 s (bands at 83 k-points) and 10 s (bands at 422 k-points) on 16 vCPUs (AMD EPYC).", "r²SCAN single point with band energies (8 atoms, 150 k-points, bands at 30 k-points): 11 s on 4 vCPUs (AMD EPYC).", "r²SCAN+SOC single point with band energies, 3 runs (8 atoms, 120 k-points): from 16 s (bands at 270 k-points) to 40 s (bands at 298 k-points) on 16 vCPUs, summing to 84 s.", "BoltzTraP2, band interpolation and Boltzmann transport (8 atoms, 3 bands, 660 irreducible k-points): 10 s on 4 vCPUs (Intel Xeon).", "BoltzTraP2, band interpolation and search for valleys (8 atoms, 3 bands, 660 irreducible k-points): 7 s on 4 vCPUs (Intel Xeon).", "Together these used 31 vCPU-minutes."]}}